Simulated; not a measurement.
{"formula": "Zr3GaAl3", "space_group": "C2/m", "property": "plasma frequency and Fermi velocity", "method": {"name": "r²SCAN", "program": "The DFT code and BoltzTraP2 26.3.1", "known_error": "In our tests on 28 metals, its plasma frequencies missed the measured ones by 13% in the median and were mostly too high, most of all in the magnets Fe and FeSn, at 1.7 and 2.6 times the measured."}, "notes": ["BoltzTraP2 interpolated the bands from 4591 irreducible k-points. The sums over the Fermi surface are at 300 K, without spin–orbit coupling. The plasma frequency is Drude's, unscreened. All electrons are taken to have one mean free path λ, which isn't calculated. Correlations that make electrons heavier are left out."], "values": {"plasma_frequency_eV": 2.64, "rms_fermi_velocity_1e5_m_per_s": 3.43, "resistivity_times_mean_free_path_1e-16_ohm_m2": 25.7, "lowest_plasma_frequency_eV": 2.49, "highest_plasma_frequency_eV": 2.79, "resistivity_times_mean_free_path_along_best_axis_1e-16_ohm_m2": 23.5, "resistivity_times_mean_free_path_along_worst_axis_1e-16_ohm_m2": 29.0}, "structure": {"cell": {"a": 10.335, "b": 3.961, "c": 13.756, "beta": 108.29}, "sites": [["Zr", "4i", 0.0098, 0, 0.3737], ["Zr", "4i", 0.1113, 0, 0.9246], ["Zr", "4i", 0.2381, 0, 0.229], ["Ga", "4i", 0.2757, 0, 0.625], ["Al", "4i", 0.3652, 0, 0.4599], ["Al", "4i", 0.3888, 0, 0.9247], ["Al", "4i", 0.4898, 0, 0.7771]], "relaxed_in": "r²SCAN", "starting_structure": "a calculated one from the Alexandria database"}, "ground_state": {"method": "r²SCAN", "program": "dft", "energy_above_hull_meV_per_atom": 72, "magnetic_order": "none"}, "notes_on_the_results": {"notes": ["The plasma frequency is 2.79 eV at 10° from [10−1], 2.62 at 7° from [101] and 2.49 along b, with a root mean square of 2.64. On their own k-mesh, these sums have 0.43 states per eV and atom at the Fermi level.", "The resistivity times λ is 23.5 × 10⁻¹⁶ Ω m² at 11° from a, 25.3 at 11° from the normal to the ab plane and 29.0 along b, with a harmonic mean of 25.7."]}, "run_times": {"this_property": ["r²SCAN single point with band energies, 11 runs (14 atoms, 200 k-points): from 11 s (bands at 82 k-points) to 67 s (bands at 1,710 k-points) on 16 vCPUs (AMD EPYC), summing to 6.2 min.", "BoltzTraP2, band interpolation and Boltzmann transport, 4 runs (14 atoms, 9 bands): from 3 s (82 irreducible k-points) to 14 s (1,710 irreducible k-points) on 4 vCPUs (AMD EPYC), summing to 24 s.", "BoltzTraP2, band interpolation and Boltzmann transport (14 atoms, 9 bands, 4,591 irreducible k-points): 50 s on 32 vCPUs (Intel Xeon).", "Together these used 2.1 vCPU-hours."]}}